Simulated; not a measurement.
{"material": "a (001) superlattice of rutile TiO₂ and ZrO₂, with 3 and 1 planes of cations in turn, stress-free", "wanted": "its permittivity, soft modes and gap, as a capacitor's dielectric", "series": ["a (001) superlattice of rutile TiO₂ and another oxide, with 3 and 1 planes of cations in turn, stress-free: that oxide changes", "a (hkl) superlattice of rutile TiO₂ and ZrO₂, with 3 and 1 planes of cations in turn, stress-free: the layers' plane changes", "a (001) superlattice of rutile TiO₂ and ZrO₂, stress-free: the number of planes of each changes"], "method": "Plane-wave PAW DFT in VASP 6.6.1 (a patched build, r10), at 0 K and without spin, in a neutral periodic cell, Ti₆Zr₂O₁₆. It has a cutoff of 600 eV, mostly the GW potentials, a correction for Pulay stress, and 16 k-points, moved a quarter of a step off Γ. The learned potential PET-MAD searched for distortions from 34 shaken starts, and PBEsol relaxed its lowest 2 minima and went on from the lowest. Each functional relaxed the atoms and the lattice itself, and went on downhill wherever a vibration at Γ was unstable, alone or with a strain, whose stiffness was taken from the learned potential. So only distortions with this cell's period were tried. Force constants are by central differences: along all 69 directions in PBEsol, and along the soft and polar ones (11 in r²SCAN+rVV10 and 11 in the LDA) in the others, with PBEsol's between the rest. Optical permittivities and Born charges are by perturbation theory, which VASP doesn't have for meta-GGAs. So each permittivity that is labelled r²SCAN+rVV10 has that functional's structure and forces, but PBEsol's optical part and Born charges on that structure. For fields of 1 MV/cm, the atoms are relaxed at fixed strain under the field's forces on their zero-field Born charges, with the symmetry that the field leaves. Gaps are on a finer mesh through Γ. A hybrid's is for the r²SCAN+rVV10 structure, as PBEsol's gap there plus the hybrid's change from it on a coarse mesh. The dielectric-dependent hybrid is PBE0 with its share of exact exchange set to 1 over PBEsol's mean optical permittivity there.", "definitions": "Permittivities are relative and at fixed strain, for one domain with classical ions at 0 K, and have no part from moving walls, hopping defects or carriers. a, b and c are the conventional axes of the ideal rutile structure, as this cell deforms them. Where it shears them, values along a, b and c are along the three perpendicular directions that lie nearest to them. A mean is a third of the trace. A numerical range is for every force constant being 0.1 eV/Å² stiffer or softer, and a permittivity is given as over a value where a direction that carries a dipole is too flat to resolve. The permittivity between two fields is the change in electric displacement over the change in field, each applied to the relaxed cell. An axis's soft mode is the lowest transverse vibration that gives at least a tenth of the ions' permittivity along it, or else the one that gives most. Where several give about a tenth, a slight change in the forces can change which that is. A negative frequency is an imaginary one. A polar distortion is one that allows a polarisation which the ions on their ideal sites wouldn't, and may be only a dopant's off-centring. Shifts are from the nearest ideal sites, less the anions' mean shift. Their polarisation has no part from the electrons, and includes that of the atoms that move around a dopant or vacancy, which isn't ferroelectricity. Space groups hold within 0.012 Å, and coordinations are Hoppe's effective ones. A cell's framework is the bonds of the cations on Ti's sites, up to 1.3 times each one's mean length. The cell counts as its phase while it keeps most of the ideal framework's bonds, gains few others, and keeps roughly its shape, so it may be tilted, distorted, or rebuilt around a dopant.", "known_errors": ["Against measurements, where the first method is judged by marks that were set beforehand. In these checks alone, a cell with any polar distortion counts as having a 1/ε of 0, since none of the measured crystals is ferroelectric.", "1/ε of rutile, anatase, SnO₂ and GeO₂ at room temperature, in r²SCAN+rVV10, PBEsol and the LDA: 7 values are off by a mean 27%, 31% and 21%, or with signs −23%, −31% and −19% (mark 20%). That misses.", "1/ε of rutile, titanates and BaZrO₃ under 50 K, in r²SCAN+rVV10, PBEsol and the LDA: 6 values are off by a mean 32%, 49% and 31%, or with signs −27%, −49% and −2.7% (mark 20%). That misses.", "1/ε between undoped oxides or their axes, in r²SCAN+rVV10, PBEsol and the LDA: 20 changes are off by 23%, 24% and 26% of their mean size (mark 50%); the sign is right in 20, 20 and 20 of 20 (mark 80%). That passes. Scored again afterwards, with each polar cell's own permittivity: 20 changes are off by 24%, 26% and 26% of their mean size; the sign is right in 20, 19 and 20 of 20.", "SrTiO₃'s permittivity between ±1 MV/cm at room temperature, from a fit that is probably extrapolated, and which of two directions in rutile a field lowers more, in r²SCAN+rVV10, PBEsol and the LDA: 1 value is off by 39%, 54% and 17%, or with signs 39%, 54% and 17% (mark 30%); the sign is right in 1, 1 and 1 of 1 (mark 100%). That misses.", "Undoped oxides' soft modes at room temperature, in r²SCAN+rVV10, PBEsol and the LDA: 11 values are off by a mean 17%, 27% and 15%, or with signs −14%, −27% and −9% (mark 15%). That misses.", "Undoped oxides' lattice constants at room temperature, in r²SCAN+rVV10, PBEsol and the LDA: 12 values are off by a mean 0.2%, 0.3% and 1.2%, or with signs −0.2%, −0.3% and −1.2% (mark 0.5%). That passes.", "Undoped oxides' optical permittivity, which for the first method is PBEsol's on its structure, in r²SCAN+rVV10, PBEsol and the LDA: 7 values are off by a mean 15%, 16% and 15%, or with signs 15%, 16% and 15% (mark 10%). That misses.", "Undoped oxides' gaps, mostly optical ones, in HSE06, the dielectric-dependent hybrid, r²SCAN+rVV10, PBEsol and the LDA: 18 values are off by a mean 8%, 6%, 29%, 42% and 40%, or with signs −2.6%, 3.0%, −29%, −42% and −40% (mark 10%); 11 changes are off by 38%, 20%, 38%, 48% and 43% of their mean size (mark 50%); the sign is right in 10, 11, 10, 9 and 10 of 11 (mark 80%). That passes.", "No superlattice has a check against measurements.", "Undoped rutile TiO₂ is much too soft here. Its permittivity in r²SCAN+rVV10 is about 270 along a and 440 along c, against a measured 90 and 167 at room temperature, and 115 and 251 at 4 K (Samara and Peercy). So it probably turns polar too readily with strain or dopants. In PBEsol even the stress-free crystal distorts, by its vibration at (½, ½, ¼), which the real one doesn't.", "A ferroelectric cell's permittivity is that of one frozen domain. So a dopant or strain that makes it more polar can lower it here, and yet raise it at room temperature, by bringing the Curie point nearer. No such permittivity has a check against measurements.", "A finer k-mesh moved a soft mode's force constant by up to 0.1 eV/Å² in rutile, anatase and SrTiO₃, which is about 3% of a permittivity of 100, and 30% of one of 1,000. Equivalent axes can differ by as much. Four cases were repeated whole on finer meshes, which moved their gaps by under 1%.", "In the first 63 repeats in Quantum ESPRESSO, with other potentials, PBEsol's 1/ε differed by a median 3%. Soft crystals differed more: KTaO₃'s permittivity was about 330 here and 2,500 there, and BaO's 109 and 75.", "The learned potential slightly favours polar forms. Of the first 135 cells that were searched again from another seed, two ended lower, by 1 and 4 meV per formula unit. "], "static_permittivity_normal_to_the_layers": {"r²SCAN+rVV10": 265, "PBEsol": 307, "LDA": 192}, "static_permittivity_along_a_b_c": {"r²SCAN+rVV10": [66.2, 66.2, 265], "PBEsol": [69.0, 69.0, 307], "LDA": [64.2, 64.2, 192]}, "mean_static_permittivity": {"r²SCAN+rVV10": 133, "PBEsol": 148, "LDA": 107}, "principal_static_permittivities": {"r²SCAN+rVV10": [36.7, 95.7, 265], "PBEsol": [35.8, 102, 307], "LDA": [40.0, 88.3, 192]}, "optical_permittivity_along_a_b_c": {"PBEsol on the r²SCAN+rVV10 structure": [6.34, 6.34, 7.46], "PBEsol": [6.26, 6.26, 7.41], "LDA": [6.43, 6.43, 7.53]}, "normal to the layers": {"static_permittivity's_numerical_range": {"r²SCAN+rVV10": [233, 312], "PBEsol": [261, 379], "LDA": [176, 211]}, "permittivity_between_fields_of_±1_MV_per_cm": {"r²SCAN+rVV10": 197, "PBEsol": 212, "LDA": 172}, "polarisation_gained_in_each_field_uC_per_cm2": {"r²SCAN+rVV10": [17.39, 17.39], "PBEsol": [18.67, 18.67], "LDA": [15.13, 15.13]}, "energy_stored_in_each_field_J_per_cm3": {"r²SCAN+rVV10": [7.55, 7.55], "PBEsol": [7.88, 7.88], "LDA": [7.1, 7.1]}}, "soft_mode_along_a_b_c_per_cm": {"r²SCAN+rVV10": [178, 178, 62], "PBEsol": [172, 172, 57], "LDA": [185, 185, 75]}, "its_share_of_the_ions'_permittivity": {"r²SCAN+rVV10": [0.65, 0.65, 0.78], "PBEsol": [0.66, 0.66, 0.81], "LDA": [0.59, 0.59, 0.59]}, "the_cell's_lowest_and_highest_optical_vibration_per_cm": {"PBEsol": [48, 797]}, "gap_eV": {"r²SCAN+rVV10": 2.49, "PBEsol": 2.12, "LDA": 2.06, "HSE06": 3.69, "dielectric-dependent hybrid": 3.48}, "dielectric-dependent_hybrid's_share_of_exact_exchange": 0.149, "space_group": {"r²SCAN+rVV10": "Imma", "PBEsol": "Imma", "LDA": "Imma"}, "a_b_c_A": {"r²SCAN+rVV10": [4.664, 4.664, 3.04], "PBEsol": [4.672, 4.672, 3.029], "LDA": [4.625, 4.625, 3.007]}, "angles_deg": {"r²SCAN+rVV10": [90.0, 90.0, 91.4], "PBEsol": [90.0, 90.0, 91.5], "LDA": [90.0, 90.0, 91.2]}, "volume_per_formula_unit_A3": {"r²SCAN+rVV10": 33.05, "PBEsol": 33.04, "LDA": 32.16}, "mean_polar_shift_of_Ti_along_a_b_c_A": {"r²SCAN+rVV10": [0.0, 0.0, 0.0], "PBEsol": [0.0, 0.0, 0.0], "LDA": [0.0, 0.0, 0.0]}, "what_explains_them_in_r²SCAN+rVV10": {"by_element": {"Ti": {"mean_bond_A": 1.946, "shortest_bond_A": 1.833, "coordination": 5.6, "largest_shift_A": 0.22, "mean_PBEsol_born_charge_along_a_b_c_e": [5.77, 5.77, 6.98]}, "Zr": {"mean_bond_A": 2.082, "shortest_bond_A": 2.076, "coordination": 6.0, "largest_shift_A": 0.0, "mean_PBEsol_born_charge_along_a_b_c_e": [5.82, 5.82, 7.19]}, "O": {"largest_shift_A": 0.1, "mean_PBEsol_born_charge_along_a_b_c_e": [-2.89, -2.89, -3.51]}}, "framework's_bonds": {"ideal": 48, "lost": 0, "new": 0}, "valence_edge": {"over_the_mean_potential_at_the_oxygen_cores_eV": 122.63, "elements'_shares": {"O": 0.99}}, "conduction_edge": {"over_the_mean_potential_at_the_oxygen_cores_eV": 125.12, "elements'_shares": {"Ti": 0.93}}}, "changes": {"from": "rutile TiO₂, stress-free", "1000 over the mean static permittivity": {"r²SCAN+rVV10": 4.4, "PBEsol": 4.6, "LDA": 5.3, "methods_agree_on_the_sign": "yes"}, "the gap, in eV": {"r²SCAN+rVV10": 0.28, "PBEsol": 0.25, "LDA": 0.22, "HSE06": 0.29, "dielectric-dependent hybrid": 0.48, "methods_agree_on_the_sign": "yes"}}, "r²SCAN+rVV10_structure": {"cell_A": [[4.607, 4.607, 0.0], [4.719, -4.719, 0.0], [-4.663, 0.056, -6.08]], "fractional_positions": {"Ti": "0.3750 0.9073 0.7500; 0.8750 0.3427 0.7500; 0.2524 0.2709 0.5049; 0.9976 0.9791 0.9951; 0.7524 0.7340 0.5049; 0.4976 0.5160 0.9951", "Zr": "0.1250 0.6250 0.2500; 0.6250 0.1250 0.2500", "O": "0.3750 0.1820 0.7500; 0.3750 0.5673 0.7500; 0.0573 0.7605 0.5154; 0.4581 0.7605 0.5154; 0.1272 0.3133 0.2543; 0.1228 0.9367 0.2457; 0.1927 0.4895 0.9846; 0.8750 0.0680 0.7500; 0.8750 0.6827 0.7500; 0.5573 0.2549 0.5154; 0.9581 0.2549 0.5154; 0.6272 0.4411 0.2543; 0.2919 0.9951 0.9846; 0.6927 0.9951 0.9846; 0.6228 0.8089 0.2457; 0.7919 0.4895 0.9846"}}, "run_times": ["a search with the learned potential PET-MAD (24 atoms): 66 s on 16 vCPUs (Intel Xeon).", "PBEsol relaxation in VASP, 3 runs (24 atoms): 230 to 336 s each on 16 vCPUs (AMD EPYC).", "PBEsol forces on displaced atoms in VASP, 3 runs (24 atoms): 516 to 886 s each on 16 vCPUs (AMD EPYC, Intel Xeon).", "r²SCAN+rVV10 relaxation in VASP (24 atoms): 973 s on 16 vCPUs (AMD EPYC).", "PBEsol permittivity and Born charges by perturbation theory in VASP, 2 runs (24 atoms): 1,073 to 1,869 s each on 16 vCPUs (Intel Xeon).", "r²SCAN+rVV10 forces on displaced atoms in VASP, 4 runs (24 atoms): 444 to 1,185 s each on 16 vCPUs (AMD EPYC, Intel Xeon).", "r²SCAN+rVV10 relaxation under constant forces in VASP, 2 runs (24 atoms): 1,495 to 2,025 s each on 16 vCPUs (AMD EPYC).", "r²SCAN+rVV10 levels on a fine mesh in VASP (24 atoms): 589 s on 16 vCPUs (AMD EPYC).", "PBEsol relaxation under constant forces in VASP (24 atoms): 477 s on 16 vCPUs (Intel Xeon).", "PBEsol levels on a fine mesh in VASP, 2 runs (24 atoms): 316 to 368 s each on 16 vCPUs (AMD EPYC).", "LDA relaxation in VASP (24 atoms): 451 s on 16 vCPUs (AMD EPYC).", "LDA forces on displaced atoms in VASP (24 atoms): 1,220 s on 16 vCPUs (AMD EPYC).", "LDA permittivity and Born charges by perturbation theory in VASP (24 atoms): 2,532 s on 16 vCPUs (AMD EPYC).", "LDA relaxation under constant forces in VASP (24 atoms): 346 s on 16 vCPUs (Intel Xeon).", "LDA levels on a fine mesh in VASP (24 atoms): 331 s on 16 vCPUs (AMD EPYC).", "HSE06 single point in VASP (24 atoms): 778 s on 32 vCPUs (AMD EPYC).", "dielectric-dependent hybrid single point in VASP (24 atoms): 530 s on 32 vCPUs (AMD EPYC)."]}